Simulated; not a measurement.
{"step": "CH3C(CH)NCHCH* → CH3CCH* + CHCHN*", "face": "NiSi(010)", "about": "Part of a network of reactions for the thermal atomic layer deposition of NiSi on itself. The slab was cut from the crystal at rev-vdW-DF2's lattice (a = 5.156, b = 3.364, c = 5.600 Å), and is 6.7 Å thick, with its lowest 40% of atoms held and Ni and Si outermost. In rev-vdW-DF2 its surface energy is 16% above that of the lowest face that was tried, (111), at chemical potentials midway between those of the film's equilibria with its two neighbouring solids. In rev-vdW-DF2's tests of this slab with Cl, CO and an adatom, a finer k-mesh than the energies' moved an energy of adsorption by up to 0.01 eV (0.9%), a wider cell (where the site was the same) by 0.05 eV (3.9%), and more held layers by 0.03 eV (2.3%), where the percentages are of those energies' mean size. Large adsorbates in the wide cell also shift the top atoms sideways, by up to 0.5 Å, which those tests don't cover. ", "method": "Plane-wave PAW DFT in our DFT code. rev-vdW-DF2 made the structures and vibrations, from starts that learned potentials proposed, and r²SCAN+rVV10, optB88-vdW and RPBE are single points on those structures. optB88-vdW is close kin to rev-vdW-DF2, so their agreement shows little, and RPBE has no dispersion, so it binds large fragments too weakly. A star marks what is adsorbed. Each fragment is alone in its cell on a clean face, where a film that grows is crowded and rough. Energies are electronic, with no zero-point energy unless they say so. The slab is Ni40Si40, with its lowest 32 atoms held, in a cell of 1.16 nm² by 25 Å, with a dipole correction. Its k-mesh is 2×2 shifted for structures and 3×3 shifted for energies, which are extrapolated from a Gaussian smearing of 0.2 eV. Each energy had a search for lower electronic states. rev-vdW-DF2's also tested for a magnet, and the other methods have spin only where it found one. Wavenumbers are with the slab held still, so by the reduced mass the stretch of a bond to one of its atoms is too low, by up to about half where that atom is much the lighter. Reactants and products are each at their lowest found, and apart, from runs that aren't among those timed here. Atoms count as bonded within 1.22 times the sum of their covalent radii plus 0.1 Å, and hollows of different stacking aren't told apart.", "search": "The learned potential PET-MAD began 18 scans and 40 guesses with the bonds half made, and refined the lowest, which it also tried at 24 other places. Another learned potential climbed from 32 copies of the lowest tops. DFT tried 2 of the lowest paths, and a lower one may exist. Moves between sites and conformers are taken to be faster than the step. One calculator jumped between all these structures, which is the likely cause of any warning on its trajectory's energy.", "known_errors": ["Against 15 barriers of small molecules on Ru, Rh, Ir and NiAl, derived from measurements (three are those of functionals that match molecular beams, one of them RPBE), the mean absolute error was 0.41 eV (46% of the mean size) in rev-vdW-DF2, 0.50 (55%) in r²SCAN+rVV10, 0.35 (39%) in optB88-vdW and 0.16 (18%) in RPBE. On average rev-vdW-DF2 put the 7 from the gas 0.56 eV (77%) too low, the 5 splittings on the surface 0.29 eV (31%) too low and the 3 recombinations 0.28 eV (22%) too high. In rev-vdW-DF2, 29 differences between them of over 0.2 eV (0.87 on average) were 58% off, and 86% had the right sign. So rev-vdW-DF2 missed our pass mark (0.2 eV and 25%, with differences under 50% off and 85% right in sign). RPBE met it. Trends between faces are barely tested. No measured case had a halogen, a precursor or a large ligand, or was on Mo or a silicide.", "A random 162 steps were searched again on PET-MAD alone, about three times as hard and from another seed. In rev-vdW-DF2 its top was over 0.1 eV lower (about 14% of a typical barrier) in 24, and that much higher in 11. Only 10 of the lower ones were converged saddles that lead to the products, and those were at most 0.5 eV lower.", "As a test of the program alone, VASP made r²SCAN+rVV10 single points on the same structures for 1099 steps of smaller fragments without spin. Its barriers differed from our DFT code's by a mean 0.004 eV (0.6% of their mean size), and by at most 0.03."], "outcome": "The top is a saddle that was converged on DFT's forces, with a negative curvature along its mode. DFT relaxations from its two sides gave the structures before and after it. Those could stop at 0.05 eV/Å, so either may be a shelf and no true minimum.", "top_above_the_reactants_eV": {"rev-vdW-DF2": 1.17, "r²SCAN+rVV10": 1.22, "optB88-vdW": 1.19, "RPBE": 1.33, "range": "0.16 eV, 13% of their mean size (0.05 eV without RPBE)"}, "reaction_energy_eV": {"rev-vdW-DF2": -0.16, "r²SCAN+rVV10": -0.23, "optB88-vdW": -0.1, "RPBE": -0.04, "range": "0.19 eV, 143% of their mean size (0.13 eV without RPBE)", "signs": "agree"}, "rates": {"about": "By transition-state theory, at kT/h over the highest in free energy of the top and the two sides, with no tunnelling, diffusion or count of equivalent paths. Where two fragments meet, a constant is per site, and is to be multiplied by both coverages. The adsorbate's atoms vibrate harmonically on a rigid slab, with imaginary modes and those under 50 cm⁻¹ raised to that, which understates the entropy of what is loosely bound.", "°C": [200, 300, 400], "forward": {"rev-vdW-DF2_zero_point_change_to_the_top_eV": -0.1, "rev-vdW-DF2_prefactor_over_the_top_at_300_°C_per_s": "1.8e+12", "log10_rate_constant_per_s": {"rev-vdW-DF2": [0.9, 2.9, 4.4], "r²SCAN+rVV10": [0.4, 2.5, 4.0], "optB88-vdW": [0.6, 2.7, 4.2], "RPBE": [-0.8, 1.5, 3.1], "range": [1.7, 1.4, 1.3], "range_without_RPBE": [0.5, 0.4, 0.4]}}, "backward": {"rev-vdW-DF2_zero_point_change_to_the_top_eV": -0.03, "rev-vdW-DF2_prefactor_over_the_top_at_300_°C_per_s": "3.7e+12", "log10_rate_constant_per_s": {"rev-vdW-DF2": [-1.3, 1.2, 2.9], "r²SCAN+rVV10": [-2.6, 0.1, 2.0], "optB88-vdW": [-0.9, 1.5, 3.2], "RPBE": [-1.7, 0.8, 2.6], "range": [1.7, 1.4, 1.2], "range_without_RPBE": [1.7, 1.4, 1.2]}}}, "in_rev-vdW-DF2": {"apart": {"CH3C(CH)NCHCH*": "C to 1 Si (×2); N to 1 Si", "CHCHN*": "C to 1 Ni and 1 Si; N to 2 Si", "CH3CCH*": "C to 1 Ni and 1 Si (×2)"}, "along_the_path": {"before": {"eV_against_the_top_on_the_structures_mesh": -0.46, "parting_N5–C6_Å": 1.52, "bonded": "C to 1 Ni and 1 Si (×2); N to 1 Si; C to 2 Si"}, "top": {"eV_against_the_top_on_the_structures_mesh": 0.0, "parting_N5–C6_Å": 2.13, "bonded": "C to 1 Ni and 1 Si; N to 1 Si; C to 1 Ni; C to 2 Si"}, "after": {"eV_against_the_top_on_the_structures_mesh": -0.36, "parting_N5–C6_Å": 3.39, "bonded": "C to 1 Ni and 1 Si; N to 1 Si; C to 2 Ni; C to 2 Si"}}, "at_the_top": {"bonds_to_the_slab_Å": {"C1–Si(s)": [1.87], "C1–Ni(s)": [2.14], "N5–Si(s)": [1.72], "C6–Ni(s)": [1.96], "C7–Si(s)": [1.91, 2.09]}, "own_bonds_Å": {"C1–C3": 1.43, "C3–N5": 1.31, "C6–C7": 1.47, "C6–C9": 1.5}, "bader_charge_e": -2.74, "bader_charges_e": {"C1": -0.84, "C3": 0.58, "N5": -1.49, "C6": -0.1, "C7": -1.07, "C9": 0.04}, "work_function_eV": {"clean": 5.01, "with_it": 4.4}, "d_band_centre_of_the_bonded_atoms_when_clean_eV": -1.77, "largest_move_of_a_slab_atom_Å": 0.51, "wavenumbers_cm-1": "190i 147 156 179 244 255 278 327 358 395 456 498 579 627 693 737 873 890 901 954 1020 1074 1131 1182 1230 1316 1332 1399 1423 1434 2903 2911 2939 2956 3015 3025", "structure_Å": "C1 0.00 0.00 1.64; H2 -0.67 -0.43 2.39; C3 0.65 1.20 2.08; H4 0.25 1.65 3.00; N5 1.66 1.81 1.51; C6 2.66 3.69 1.55; C7 1.60 4.69 1.36; H8 1.13 5.05 2.30; C9 3.29 3.57 2.90; H10 2.54 3.56 3.71; H11 3.93 4.47 3.04; H12 3.94 2.69 2.99; Si(s) 0.20 -1.00 0.07; Ni(s) -1.27 0.73 0.07; Si(s) 2.42 1.62 -0.02; Ni(s) 3.85 3.34 0.03; Si(s) 2.36 6.26 0.21; Si(s) 0.34 4.26 -0.01"}}, "run_times": ["a search for a fragment's poses with the learned potential PET-MAD (92 atoms): 1,042 s on 16 vCPUs (Intel Xeon).", "a search for a step's saddles with the learned potential PET-MAD (92 atoms): 527 s on 16 vCPUs (Intel Xeon).", "rev-vdW-DF2 search for a saddle and its ends in our DFT code, with the learned potential PET-MAD choosing the steps (92 atoms): 2,403 s on 16 vCPUs (Intel Xeon).", "rev-vdW-DF2 relaxation of a slab in our DFT code (80 atoms): 40 s on 16 vCPUs (Intel Xeon).", "rev-vdW-DF2 single point on a slab in our DFT code, with a search for lower electronic states, 3 runs (80 to 92 atoms): 38 to 1,060 s each on 16 vCPUs (Intel Xeon).", "r²SCAN+rVV10 single point on a slab in our DFT code, with a search for lower electronic states, 2 runs (80 to 92 atoms): 345 to 477 s each on 16 vCPUs (Intel Xeon).", "optB88-vdW single point on a slab in our DFT code, with a search for lower electronic states, 2 runs (80 to 92 atoms): 35 to 161 s each on 16 vCPUs (AMD EPYC, Intel Xeon).", "RPBE single point on a slab in our DFT code, with a search for lower electronic states, 2 runs (80 to 92 atoms): 28 to 118 s each on 16 vCPUs (AMD EPYC, Intel Xeon).", "searches for saddles and their ends with a learned potential, and not DFT (92 atoms): 25 s on one shared H100.", "rev-vdW-DF2 force constants of an adsorbate by finite differences in our DFT code, 2 runs (92 atoms): 628 to 2,309 s each on 16 vCPUs (AMD EPYC, Intel Xeon)."]}